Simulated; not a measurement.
{"material": "amorphous Zr₆₉Mg₃₁ oxynitride with 23% N", "family": "amorphous high-κ oxides", "design": {"base": "Zr", "second": "Mg", "second_percent": 31, "third": null, "third_percent": 0, "fourth": null, "fourth_percent": 0, "nitrogen": 23}, "nominal_atomic_percent": {"Mg": 12.32, "N": 13.86, "O": 46.39, "Zr": 27.43}, "method": "One cell of this glass, which learned potentials quenched from the melt and DFT then relaxed. One cell's values scatter about the glass's. Springs kept the hot anions from pairing. So fast a quench leaves more disorder than a real glass has, and the composition may really crystallise or unmix. VASP then calculated the cells in r²SCAN+rVV10 at one k-point, without spin. A cell counts as relaxed if no force is over 0.15 eV/Å. A learned potential proposes how the ions follow a strain or a field, and directions in which it slides are pinned. That can leave one cell's modulus a fifth too high. The moduli are Voigt's averages, an upper bound. Neighbours are counted within 1.32 times the cation's usual distance to its three nearest anions, and their means are over the cations. The mean bond length averages each kind of bond's median. The formation energy is from the elements' crystals and molecules, whose runs had their own cutoff and k-meshes, with no correction. The electrons' responses are plain r²SCAN's. The spectrum is of independent electrons on a finer mesh, with the empty bands raised by HSE06's shift. Tauc's line is fitted where α is 30,000 to 200,000 per cm, and no gap is given where it ends well below the cells' lowest transitions. The index is at 633 nm, from ε∞ in a finite field, with that spectrum's dispersion.", "check_against_measurements": {"summary": "Against measurements on dense films and bulk glasses of oxides and oxynitrides, this method's mean error, and its root-mean-square error in a change, were: density 1% low and 5% (45 cases); Young's modulus 18% low and 21% (29 cases); index 1% high and 3% (34 cases); dielectric constant κ 3% low and 37% (76 cases); Tauc gap 13% low and 23% (31 cases, and 1 with no value). Over amorphous materials of all sorts, they were 1% high and 2% for 50 bond lengths, and 1% high and 13% for 53 coordination numbers. No formation energy or thermal conductivity was compared.", "properties": {"density": {"bar": "met", "least_change_taken_as_resolved": "12%"}, "Young's modulus": {"bar": "missed, with an error in a change of 21% (23% among films), against a bar of 11% and 64% for predicting no change", "least_change_taken_as_resolved": "26%"}, "refractive index": {"bar": "missed, with an error in a change of 4.1% among films, against a bar of 3.5% and 19% for predicting no change", "least_change_taken_as_resolved": "7%"}, "dielectric constant κ": {"bar": "missed, with an error in a change of 37% (45% among films), against a bar of 15% and 90% for predicting no change", "least_change_taken_as_resolved": "57%"}, "Tauc gap": {"bar": "missed, with an error in a change of 23%, against a bar of 9% and 39% for predicting no change", "least_change_taken_as_resolved": "26%"}, "mean bond length": {"bar": "missed, with an error in a change of 2.7% among films, against a bar of 2% and 22% for predicting no change", "least_change_taken_as_resolved": "4%"}, "mean coordination number": {"bar": "missed, with an error in a change of 13% (15% among films), against a bar of 10% and 69% for predicting no change", "least_change_taken_as_resolved": "17%"}}}, "known_limit": "In the comparison with measurements, five of nine films with much La or Zr had a calculated κ of 1.6 to 1.8 times the measured one, though two of LaLuO₃ had a third too little. So a rise in κ that comes from adding either may not be real.", "atoms_in_the_cell": {"Mg": 13, "N": 14, "O": 48, "Zr": 28}, "density_g_per_cm3": 4.996, "youngs_modulus_gpa": 161.911, "mean_coordination": 5.732, "mean_bond_length_angstrom": 2.126, "formation_energy_ev_per_atom": -3.02, "static_dielectric_constant": 20.785, "refractive_index": 2.245, "tauc_gap_ev": 3.869, "bulk_modulus_gpa": 139.138, "shear_modulus_gpa": 61.985, "electronic_dielectric_constant": 4.796, "hse06_gap_between_levels_at_gamma_ev": 4.092, "failures": [], "structure_from_the_learned_potential": {"cubic_cell_side_angstrom": 10.845, "positions_angstrom": {"Mg": [[4.623, 7.087, 10.678], [9.616, 8.074, 2.263], [2.636, 3.707, 9.729], [1.993, 7.501, 9.065], [4.07, 6.023, 3.064], [9.528, 10.804, 5.204], [3.709, 1.151, 0.889], [7.242, 5.842, 3.12], [10.078, 8.623, 10.07], [5.993, 1.571, 9.364], [2.707, 3.579, 3.955], [8.084, 3.247, 8.317], [6.09, 1.076, 2.515]], "N": [[10.731, 10.219, 8.93], [8.067, 8.115, 9.804], [7.236, 10.35, 1.762], [1.522, 3.69, 7.949], [1.92, 1.473, 5.877], [3.145, 9.547, 5.425], [8.124, 9.781, 6.721], [1.722, 4.747, 2.586], [8.867, 9.206, 3.796], [10.271, 1.076, 6.751], [10.474, 1.53, 0.856], [4.108, 4.084, 6.66], [5.349, 8.549, 9.386], [7.274, 4.306, 4.426]], "O": [[0.355, 6.904, 4.971], [5.078, 2.424, 1.472], [0.215, 9.387, 5.655], [2.766, 7.743, 0.107], [7.385, 1.642, 7.314], [6.888, 1.626, 4.426], [4.533, 1.578, 5.331], [9.825, 3.834, 4.96], [0.015, 6.686, 2.162], [0.341, 6.944, 10.15], [7.928, 1.995, 1.832], [9.695, 1.171, 3.741], [5.214, 8.494, 1.36], [1.155, 4.551, 10.74], [8.43, 6.964, 6.907], [2.694, 7.461, 2.727], [8.846, 6.382, 4.311], [2.244, 2.219, 0.107], [0.885, 6.412, 7.686], [7.078, 3.054, 10.088], [4.904, 0.956, 7.794], [3.384, 6.023, 8.589], [5.692, 6.896, 6.955], [6.851, 4.32, 7.126], [9.63, 4.274, 7.48], [4.569, 3.507, 9.453], [2.437, 9.103, 8.119], [9.183, 4.907, 10.201], [5.928, 9.712, 4.594], [4.143, 5.495, 1.036], [7.44, 0.147, 9.6], [1.812, 9.87, 3.139], [2.298, 0.87, 8.588], [2.362, 10.417, 0.366], [5.414, 9.49, 7.045], [4.22, 0.036, 2.552], [4.91, 0.204, 10.41], [7.851, 7.306, 1.813], [7.203, 4.773, 1.399], [1.427, 4.347, 5.224], [2.167, 1.977, 2.972], [5.681, 7.112, 3.83], [6.127, 5.826, 9.933], [4.496, 4.26, 3.847], [9.912, 3.845, 2.249], [10.145, 9.485, 1.002], [9.474, 2.197, 9.331], [3.183, 6.818, 5.316]], "Zr": [[0.061, 5.105, 8.975], [6.539, 9.616, 10.746], [8.888, 2.98, 0.305], [3.304, 2.174, 7.19], [8.503, 2.83, 3.616], [9.236, 0.131, 2.02], [3.25, 9.172, 1.672], [5.522, 4.035, 0.499], [7.027, 8.278, 7.927], [0.909, 0.57, 10.319], [1.145, 10.574, 7.162], [2.989, 0.433, 4.251], [4.131, 10.018, 8.7], [8.989, 0.361, 8.232], [4.795, 8.152, 5.528], [5.614, 3.436, 5.211], [2.37, 5.428, 6.699], [5.18, 5.157, 8.103], [1.622, 6.255, 1.058], [6.326, 0.335, 6.178], [8.394, 5.114, 5.974], [1.052, 2.968, 1.598], [7.877, 6.326, 10.835], [0.069, 5.266, 3.703], [9.428, 8.07, 5.45], [1.797, 8.335, 4.504], [6.829, 8.831, 3.024], [0.267, 2.88, 6.427]]}}, "structure_relaxed_by_dft": {"cubic_cell_side_angstrom": 10.842, "positions_angstrom": {"Mg": [[4.587, 7.049, 10.666], [9.642, 8.101, 2.184], [2.585, 3.602, 9.763], [1.98, 7.521, 9.064], [4.115, 6.042, 3.042], [9.564, 10.821, 5.184], [3.74, 1.115, 0.865], [7.248, 5.841, 3.139], [10.058, 8.598, 10.037], [6.074, 1.489, 9.236], [2.713, 3.603, 3.947], [8.076, 3.28, 8.362], [6.089, 1.077, 2.515]], "N": [[10.721, 10.196, 8.912], [8.05, 8.057, 9.84], [7.251, 10.351, 1.711], [1.537, 3.704, 7.96], [1.921, 1.452, 5.92], [3.158, 9.559, 5.42], [8.161, 9.817, 6.599], [1.691, 4.731, 2.592], [8.904, 9.248, 3.712], [10.279, 1.086, 6.736], [10.45, 1.54, 0.862], [4.116, 4.126, 6.655], [5.289, 8.513, 9.398], [7.277, 4.325, 4.474]], "O": [[0.362, 6.915, 4.971], [5.044, 2.419, 1.506], [0.233, 9.411, 5.64], [2.75, 7.723, 0.117], [7.353, 1.698, 7.338], [6.89, 1.627, 4.427], [4.514, 1.619, 5.306], [9.807, 3.859, 4.988], [0.019, 6.696, 2.168], [0.334, 6.922, 10.169], [7.913, 1.973, 1.871], [9.732, 1.215, 3.751], [5.223, 8.46, 1.366], [1.141, 4.516, 10.742], [8.487, 7.034, 6.939], [2.713, 7.441, 2.742], [8.828, 6.409, 4.341], [2.227, 2.161, 0.171], [0.869, 6.427, 7.692], [7.039, 2.966, 10.12], [4.863, 0.966, 7.757], [3.39, 6.107, 8.548], [5.764, 6.941, 6.964], [6.871, 4.383, 7.198], [9.64, 4.261, 7.501], [4.512, 3.544, 9.447], [2.431, 9.12, 8.115], [9.146, 4.857, 10.164], [5.954, 9.707, 4.584], [4.1, 5.475, 1.038], [7.273, 10.634, 9.189], [1.823, 9.861, 3.122], [2.276, 0.891, 8.62], [2.429, 10.372, 0.316], [5.433, 9.513, 7.059], [4.238, 0.024, 2.544], [4.98, 0.229, 10.4], [7.868, 7.281, 1.826], [7.187, 4.724, 1.414], [1.432, 4.349, 5.232], [2.127, 1.976, 3.031], [5.702, 7.119, 3.827], [6.101, 5.794, 9.974], [4.499, 4.287, 3.836], [9.868, 3.863, 2.264], [10.185, 9.537, 0.943], [9.38, 2.123, 9.362], [3.193, 6.843, 5.344]], "Zr": [[0.072, 5.106, 8.98], [6.5, 9.551, 10.733], [8.847, 2.982, 0.363], [3.299, 2.209, 7.207], [8.492, 2.844, 3.649], [9.238, 0.129, 2.053], [3.254, 9.142, 1.675], [5.478, 4.002, 0.49], [7.088, 8.389, 7.937], [0.892, 0.502, 10.349], [1.179, 10.585, 7.142], [3.006, 0.443, 4.236], [4.126, 10.022, 8.718], [9.034, 0.402, 8.205], [4.825, 8.16, 5.547], [5.596, 3.458, 5.214], [2.367, 5.458, 6.707], [5.176, 5.212, 8.116], [1.624, 6.226, 1.063], [6.36, 0.344, 6.168], [8.387, 5.16, 6.025], [1.028, 2.945, 1.631], [7.863, 6.279, 0.009], [0.051, 5.284, 3.707], [9.425, 8.109, 5.421], [1.809, 8.337, 4.504], [6.845, 8.83, 3.004], [0.265, 2.896, 6.419]]}}, "run_times": ["melt and quench on the learned potential PET-MAD-S 1.6 (with VASP's single points, to correct its pressure), 6 runs (100 to 103 atoms): 3,252 to 9,842 s each on 4 vCPUs (AMD EPYC, Intel Xeon).", "r²SCAN+rVV10 relaxation in VASP, 6 runs (100 to 103 atoms): 458 to 1,100 s each on 16 vCPUs (AMD EPYC, Intel Xeon).", "r²SCAN response to a field in VASP, 4 runs (100 to 103 atoms): 1,815 to 2,516 s each on 16 vCPUs (AMD EPYC).", "r²SCAN+rVV10 force constants in VASP, 4 runs (100 to 103 atoms): 573 to 975 s each on 16 vCPUs (AMD EPYC, Intel Xeon).", "r²SCAN+rVV10 elastic constants in VASP, 6 runs (100 to 103 atoms): 645 to 1,206 s each on 16 vCPUs (AMD EPYC).", "HSE06 levels in VASP, 4 runs (100 to 103 atoms): 230 to 279 s each on 16 vCPUs (AMD EPYC, Intel Xeon).", "r²SCAN optical spectrum in VASP, 4 runs (100 to 103 atoms): 525 to 1,053 s each on 16 vCPUs (AMD EPYC, Intel Xeon)."]}